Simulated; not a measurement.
{"formula": "PbZnInBr5", "space_group": "C2/c", "property": "Bader charges", "method": {"name": "r²SCAN+rVV10, with Bader's analysis of the density", "program": "our DFT code", "known_error": "In our tests on over 100 crystals, our DFT code's and VASP's mean charges of an element differed by 0.01 e in the median, and by about 0.3 e at most, in perchlorates, where our DFT code's match a calculation with all the electrons."}, "notes": ["A Bader charge is not an oxidation state: in a salt it's usually smaller, and in an alloy it also counts how the atoms share the space.", "Our own script averages the atoms' charges, and gives any maximum of the density on a bond between two like atoms of a non-metal or metalloid to those atoms.", "The values leave out spin–orbit coupling.", "The remaining notes are on the crystal's structure and ground state.", "Without spin–orbit coupling, the gap in r²SCAN+rVV10 of a halide of Tl or Pb is typically about 10% too narrow.", "With spin–orbit coupling a gap in r²SCAN+rVV10 is usually too narrow, so it needn't be nearer the real one than the gap without."], "structure": {"cell": {"a": 9.384, "b": 12.644, "c": 10.167, "beta": 114.07}, "sites": [["Pb", "4a", 0, 0, 0], ["Zn", "4e", 0, 0.3174, 0.25], ["In", "4e", 0, 0.6431, 0.25], ["Br", "4e", 0, 0.8875, 0.25], ["Br", "8f", 0.1354, 0.2119, 0.1398], ["Br", "8f", 0.1708, 0.4245, 0.4501]], "relaxed_in": "r²SCAN+rVV10", "starting_structure": "a calculated one from the Alexandria database"}, "values": {"mean_charges_e": {"Pb": 1.21, "Zn": 1.04, "In": 0.77, "Br": -0.61}, "mean_basin_volumes_Å3": {"Pb": 25.5, "Zn": 13.9, "In": 33.6, "Br": 40.0}}, "ground_state": {"method": "r²SCAN+rVV10", "program": "our DFT code", "energy_above_hull_meV_per_atom": 58, "magnetic_order": "none"}, "run_times": {"this_property": ["Our DFT code, r²SCAN+rVV10 single point with Bader charges (16 atoms, 84 k-points): 13 s on 16 vCPUs (AMD EPYC)."]}}